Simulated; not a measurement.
{"formula": "MgZrSn", "space_group": "P4/nmm", "property": "relaxed structure and formation energy", "method": {"name": "r²SCAN", "program": "dft", "known_error": "On alloys and other crystals with few anions or none in our tests, it missed measured formation enthalpies by 0.05 eV per atom and volumes by 1.5% on average. Its competing phases and elements may have used any of our builds. Put on one zero, their energies agreed within 0.13 meV per atom in nine of ten, but about one magnetic run in fifty ended in another state."}, "notes": ["A learned potential took the relaxation's first steps, and DFT finished it. No distortion of lower symmetry was looked for, except any that an order of spins or orbitals brings, so the crystal may be unstable against one.", "The values with spin–orbit coupling rest on a further run, with no atom moved. All the others leave it out.", "The hull is built from a list of measured and predicted phases of these elements, in the same method. Most of those were relaxed by a learned potential and then loosely by DFT, which in a few left the potential's cell as it was.", "In our tests the cohesive energies of 22 transition metals missed by 0.4 eV per atom on average, and a compound carries its elements' errors in proportion.", "The states at the Fermi level are averaged over about 0.1 eV.", "The formation energy is relative to hcp Mg, ω-Zr (lower in r²SCAN than its usual form) and grey Sn.", "Our list of phases has no other structure of this formula, so none was compared.", "r²SCAN puts grey tin, the reference for Sn, about 0.1 eV per atom too far below white tin, the metal (against the real difference in Mehl et al., arXiv:2010.07168). So a metal's formation energy can be about 0.1 eV too high for each Sn atom, as our fit to measured intermetallics also finds, with a wide scatter. That changes its energy above the hull only where elemental Sn is a competing phase."], "structure": {"origin_choice": 2, "cell": {"a": 4.13, "c": 7.808}, "sites": [["Mg", "2a", 0.75, 0.25, 0], ["Zr", "2c", 0.25, 0.25, 0.3541], ["Sn", "2c", 0.25, 0.25, 0.7269]], "relaxed_in": "r²SCAN", "before_relaxation": {"source": "a calculated one from the Alexandria database", "space_group": "P4/nmm", "origin_choice": 2, "cell": {"a": 4.145, "c": 7.824}, "sites": [["Mg", "2a", 0.75, 0.25, 0], ["Zr", "2c", 0.25, 0.25, 0.353], ["Sn", "2c", 0.25, 0.25, 0.726]]}}, "values": {"formation_energy_eV_per_atom": -0.365, "energy_above_hull_meV_per_atom": 77, "cohesive_energy_eV_per_atom": 3.92, "band_gap_eV": 0.0, "states_at_fermi_level_per_eV_per_atom": 0.42, "unenhanced_sommerfeld_coefficient_mJ_per_K2_per_mol_of_atoms": 0.98, "density_g_per_cm3": 5.84, "volume_Å3_per_atom": 22.2, "magnetic_order": "none", "formation_energy_with_spin_orbit_eV_per_atom": -0.367, "band_gap_with_spin_orbit_eV": 0.0, "states_at_fermi_level_with_spin_orbit_per_eV_per_atom": 0.42, "dimensions_of_bonding": 3, "is_polar": false, "nearest_neighbours_Å": {"Zr–Sn": 2.91, "Mg–Mg": 2.92}, "neighbours": {"Mg": "4 Mg at 2.92 Å, 4 Sn at 2.97 Å and 4 Zr at 3.45 Å [cuboctahedron]", "Zr": "5 Sn (1 at 2.91 and 4 at 2.99 Å), 4 Mg at 3.45 Å and 4 Zr at 3.70 Å", "Sn": "5 Zr (1 at 2.91 and 4 at 2.99 Å) and 4 Mg at 2.97 Å"}, "lowest_mixture_of_other_formulas": [{"formula": "Zr5Sn3", "space_group": "P6_3/mcm", "share_of_atoms": 0.533, "formation_energy_eV_per_atom": -0.633, "structure_is_from": "the Materials Project"}, {"formula": "Mg2Sn", "space_group": "Fm-3m", "share_of_atoms": 0.4, "formation_energy_eV_per_atom": -0.26, "structure_is_from": "the Materials Project"}, {"formula": "Mg", "share_of_atoms": 0.067}], "energy_above_that_mixture_meV_per_atom": 77}, "notes_on_the_results": {"notes": ["No lower state came from starting with parallel or opposed spins."]}, "run_times": {"relaxation_and_ground_state": ["The learned potential PET-MAD, first guess at the structure, which DFT may not use (6 atoms): 13 s on 4 vCPUs (Intel Xeon).", "r²SCAN single point, 11 runs: from 6 s (6 atoms, 288 k-points, light settings) to 19 s (12 atoms, 144 k-points, spin-polarised, light settings) on 4 vCPUs (Intel Xeon), summing to 2.6 min.", "r²SCAN single point (12 atoms, 108 k-points, spin-polarised, light settings): 12 s on 16 vCPUs (Intel Xeon).", "r²SCAN relaxation (6 atoms, 294 k-points, 5 steps): 18 s on 4 vCPUs (Intel Xeon).", "r²SCAN relaxation (6 atoms, 648 k-points, 5 steps): 8 s on 16 vCPUs (Intel Xeon).", "r²SCAN single point with band energies (6 atoms, 384 k-points, bands at 165 k-points): 14 s on 4 vCPUs (Intel Xeon).", "r²SCAN single point with density of states (6 atoms, 128 k-points, 1,024-point k-mesh for the density of states): 13 s on 4 vCPUs (Intel Xeon).", "r²SCAN+SOC single point with density of states (6 atoms, 128 k-points, 1,024-point k-mesh for the density of states): 17 s on 16 vCPUs (Intel Xeon).", "Together these used 24 vCPU-minutes."]}}